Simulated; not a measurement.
{"formula": "Tl2InVCl6", "space_group": "P-1", "property": "band gap", "method": {"name": "HSE06, without phonons or spin–orbit coupling, but for the values that name the coupling", "program": "dft", "known_error": "In our tests on 44 magnetic insulators of 3d metals, HSE06 missed the measured gap, mostly an edge of absorption, by 0.7 eV on average, and was usually too wide."}, "notes": ["Whether the gap is direct is judged in the zone of the magnetic cell, which is twice as large as the crystal's primitive cell and folds its bands.", "HSE06 can hold up moments and open a false gap in a compound that is really a metal, as many with one d electron or a mixed valence are.", "That is with the moments along c, and is only an estimate, since a magnet's band edges may be other states in the two methods.", "The remaining notes are on the crystal's structure and ground state.", "The crystal's structure is within 0.1 Å of space group R-3.", "r²SCAN+U+rVV10 can choose the wrong magnetic order, or give one to a crystal that really has none.", "With a U, an order of the d orbitals can distort a crystal far more than it really does."], "values": {"band_gap_eV": 1.99, "gap_type": "direct", "least_direct_gap_eV": 1.99, "band_gap_with_spin_orbit_eV": 1.98, "sizes_of_the_largest_moments_within_atomic_spheres_μB": {"V": 1.75}}, "structure": {"cell": {"a": 6.877, "b": 6.949, "c": 6.952, "alpha": 68.17, "beta": 68.23, "gamma": 68.52}, "sites": [["Tl", "2i", 0.2476, 0.2514, 0.2484], ["In", "1a", 0, 0, 0], ["V", "1h", 0.5, 0.5, 0.5], ["Cl", "2i", 0.1869, 0.6806, 0.3665], ["Cl", "2i", 0.3129, 0.6313, 0.8131], ["Cl", "2i", 0.3707, 0.1857, 0.6819]], "relaxed_in": "r²SCAN+U+rVV10 (U = 1 eV on V)", "starting_structure": "a calculated one from the Alexandria database"}, "ground_state": {"method": "r²SCAN+U+rVV10", "program": "dft", "energy_above_hull_meV_per_atom": 99, "band_gap_eV": 1.03, "band_gap_with_spin_orbit_eV": 1.03, "magnetic_order": "antiferromagnetic"}, "notes_on_the_results": {"notes": ["The gap with spin–orbit coupling is HSE06's, less the 0.01 eV that the coupling takes from the gap in r²SCAN+U+rVV10 on this structure.", "The remaining notes are on the crystal's structure and ground state.", "The crystal's relaxation began in space group R-3 with 10 atoms in the primitive cell, and didn't keep that symmetry."]}, "run_times": {"this_property": ["HSE06 single point with band energies (20 atoms, 18 k-points, bands at 6 k-points, spin-polarised): 72 s on 32 vCPUs (Intel Xeon)."]}}